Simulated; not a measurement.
{"formula": "Ba4FeTaO8", "space_group": "Cmmm", "property": "electronic permittivity and Born charges", "method": {"name": "HSE06 perturbation theory, with the ions held, on the structure from r²SCAN+U (U = 2.5 eV on Fe), in its magnetic order and averaged over that order's domains", "program": "dft", "known_error": "In our tests of HSE06 on 15 magnetic insulators, beside four in which it gave no value or didn't finish, the electronic permittivity was typically 6% from the measured one, and no crystal's mean error was much over 10%, except in two compounds of Eu, whose values were 20 and 51% too high."}, "notes": ["The indices and the reflectance, at normal incidence, hold well below the gap and above the vibrations, and the polarisability is by Clausius and Mossotti's relation. A single permittivity is a mean over directions, and the single index and the reflectance follow from the mean electronic permittivity. The principal indices are listed lowest first, and the birefringence is their spread.", "Tensors have x along a and y in the plane of a and b, and a Born tensor is that of the atom at its site's listed position, with a row for each direction of the field. An element's sites are numbered in the structure's order.", "The structure's stability wasn't tested in HSE06.", "The values leave out spin–orbit coupling.", "The remaining notes are on the crystal's structure and ground state.", "In our tests on oxides, the gap in r²SCAN with a U missed measured ones by 0.5 eV on average, and was about as often too wide as too narrow.", "r²SCAN+U can choose the wrong magnetic order, or give one to a crystal that really has none."], "values": {"electronic_permittivity": 4.19, "refractive_index": 2.05, "principal_refractive_indices": [2.042, 2.044, 2.058], "birefringence": 0.016, "reflectance_below_the_gap": 0.118, "electronic_polarisability_Å3_per_formula_unit": 27.3, "electronic_permittivity_tensor": [[4.18, 0, 0], [0, 4.23, 0], [0, 0, 4.17]], "born_charges_e": [{"site": "Ba1", "mean": 2.72, "tensor": [[2.55, 0, 0], [0, 2.94, 0], [0, 0, 2.66]]}, {"site": "Ba2", "mean": 2.71, "tensor": [[2.72, 0, 0], [0, 2.82, 0], [0, 0, 2.6]]}, {"site": "Fe", "mean": 4.17, "tensor": [[4.26, 0, 0], [0, 3.93, 0], [0, 0, 4.32]]}, {"site": "Ta", "mean": 6.52, "tensor": [[7.01, 0, 0], [0, 5.67, 0], [0, 0, 6.88]]}, {"site": "O1", "mean": -2.66, "tensor": [[-2.28, 0, 0], [0, -3.42, 0], [0, 0, -2.28]]}, {"site": "O2", "mean": -2.63, "tensor": [[-2.05, 0, 0], [0, -3.77, 0], [0, 0, -2.06]]}, {"site": "O3", "mean": -2.74, "tensor": [[-3.29, 0, -1.23], [0, -1.69, 0], [-1.23, 0, -3.26]]}]}, "structure": {"cell": {"a": 5.761, "b": 13.352, "c": 5.758}, "sites": [["Ba", "4i", 0, 0.3531, 0], ["Ba", "4j", 0, 0.1445, 0.5], ["Fe", "2a", 0, 0, 0], ["Ta", "2c", 0.5, 0, 0.5], ["O", "4i", 0, 0.1522, 0], ["O", "4j", 0, 0.3489, 0.5], ["O", "8o", 0.2556, 0, 0.2566]], "relaxed_in": "r²SCAN+U (U = 2.5 eV on Fe)", "starting_structure": "a calculated one, made by putting other elements into a structure from the Materials Project or the Crystallography Open Database and relaxing it with the learned potential PET-OMat"}, "ground_state": {"method": "r²SCAN+U", "program": "dft", "energy_above_hull_meV_per_atom": 0, "magnetic_order": "antiferromagnetic"}, "run_times": {"this_property": ["HSE06 single point (28 atoms, 12 k-points, spin-polarised): 29 s on 16 vCPUs (AMD EPYC).", "HSE06 DFPT permittivity and Born charges with their ground state (28 atoms, 12 k-points, further k-points of its own for the field's response, spin-polarised): 9.0 min on 32 vCPUs (Intel Xeon).", "Together these used 4.9 vCPU-hours."]}}